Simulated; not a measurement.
{"formula": "CaTa3S6", "space_group": "P6_3/mcm", "property": "electric field gradients and quadrupole couplings", "method": {"name": "r²SCAN", "program": "dft", "known_error": "In our tests on 74 crystals, 83 quadrupole couplings of various elements lay typically 10% from the measured ones, and within 25% four times in five, though small ones can be far off."}, "notes": ["The gradients are for atoms at rest. Vzz is the tensor's principal value of largest size. A coupling is the size of eQVzz/h, for the isotope's tabulated quadrupole moment Q (Stone, IAEA, INDC(NDS)-0833, 2021). A site's number counts its element's sites in the structure's order.", "Spin–orbit coupling is left out, which can move the gradients at and beside Ta. In our tests it moved some heavy elements' by next to nothing, and Bi's in Bi₂Se₃ by over half."], "caution": "Some of these results are doubtful; see the notes after them.", "values": {"sites": {"Ca": {"Vzz_1e21_V_per_m2": -2.8, "asymmetry": 0.0, "isotope": "43Ca", "quadrupole_coupling_size_MHz": 2.76, "highest_NQR_line_MHz": 0.591}, "Ta1": {"Vzz_1e21_V_per_m2": -10.6, "asymmetry": 0.0, "isotope": "181Ta", "quadrupole_coupling_size_MHz": 813, "highest_NQR_line_MHz": 174}, "Ta2": {"Vzz_1e21_V_per_m2": -8.93, "asymmetry": 0.0, "isotope": "181Ta", "quadrupole_coupling_size_MHz": 685, "highest_NQR_line_MHz": 147}, "S": {"Vzz_1e21_V_per_m2": -2.0, "asymmetry": 0.42, "Vzz_axis": "along c", "isotope": "33S", "quadrupole_coupling_size_MHz": 3.36, "highest_NQR_line_MHz": 1.73}}}, "structure": {"cell": {"a": 5.799, "c": 14.265}, "sites": [["Ca", "2b", 0, 0, 0], ["Ta", "2a", 0, 0, 0.25], ["Ta", "4c", "1/3", "2/3", 0.25], ["S", "12k", 0.3359, 0, 0.1412]], "relaxed_in": "r²SCAN", "starting_structure": "a guess, made by putting other elements into another crystal's structure, and relaxing or resizing it with learned potentials"}, "ground_state": {"method": "r²SCAN", "program": "dft", "energy_above_hull_meV_per_atom": 0, "magnetic_order": "none"}, "notes_on_the_results": {"notes": ["By Löwdin's projections, S's p orbital along the axis of Vzz holds 1.58 electrons, and the two across it 1.50 each on average. These counts move charge from anions to cations, so they compare only between sites with like neighbours, and to about 0.03 electron. In our tests an imbalance of under 0.2 electron followed the gradient poorly.", "At Ca, Ta1 and Ta2, a coarser mesh of k-points may change the gradient by up to a quarter, or by 0.04 × 10²¹ V/m² where it is small."]}, "run_times": {"this_property": ["r²SCAN single point with electric field gradients, 2 runs (20 atoms): 11 s (324 k-points) and 12 s (605 k-points) on 16 vCPUs (AMD EPYC).", "r²SCAN single point (20 atoms, 324 k-points): 13 s on 16 vCPUs (AMD EPYC).", "Together these used 9.6 vCPU-minutes."]}}